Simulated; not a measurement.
{"material": "amorphous SiO₂/largely crystalline HfO₂ with an oxide layer of Mg, at 10.9×10¹⁴ cations/cm²", "family": "thinner and thicker dipole layers between amorphous silica and largely crystalline hafnia", "design": {"dopant": "Mg", "codopant": null, "share": 50, "cations": 12}, "added_cations_1e14_per_cm2": {"Mg": 10.88}, "method": "Learned potentials made this structure. NEP89 quenched the two films, and PET-MAD relaxed them, and then, with every mass set to 25 u, melted the middle of the stack at 5000 K, held it at 3200 K for 4.5 ps, cooled it to 1400 K in 9 ps and then to 100 K, and relaxed it. r²SCAN at 500 eV (PAW, Γ point, dipole correction) then relaxed it for up to 12 steps, towards 0.12 eV/Å. Atoms tagged 0 stayed where the potentials put them, and those tagged 2 moved as one body. The undoped stacks' and crystalline oxides' values were calculated beforehand in the DFT code, with the same PAW files. A threshold shift is the vacuum step of a blank, which is the same stack with a layer of HfO₂, less this stack's. The blank's layer has as many cations as this one. What HSE06 adds to the blank is taken from a blank with eight. No cell was tested for whether bonds still join the silica to the hafnia.", "check_against_measurements": "At this dose the method failed its check. With La, Al and Y, mean shifts from the blank were 0.37 V off, where predicting no shift gives 0.29, though the three came out in the measured order. From the stack with no layer, which wasn't the check's zero, they were 0.20 V off. The measured values were interpolated or scaled from other doses, and the other elements and quantities are unchecked at this one. Measured with Mg alone, in other stacks: −0.2 V (Ritzenthaler et al., ICICDT 2015) and −0.5 V (Sato et al., VLSI Symposium 2008), both at unknown doses.", "limits": "There is no silicon channel, gate metal or fixed charge, and the layer was put at the interface by hand. The potentials have no explicit long-range electrostatics. PET-MAD's energies favour large dipoles more than r²SCAN's do, so it probably exaggerates differences between layers. The slab's free faces can set its gap. The melt's height is fixed by an assumed volume for each oxide, which the added thickness mostly repeats.", "note": "This is one small glass. Its step scatters from glass to glass by 0.6 to 1.2 V, depending on the layer, so only the mean of many is a prediction. A state's shares are as the DFT code divides it among the atoms, and another division would give other shares.", "zero_of_the_shifts": "The blank only adds HfO₂ to HfO₂, which should shift nothing, yet its vacuum step lies 0.41 ± 0.05 V from that of the stack with no layer, for an unknown cause. So the zero of these shifts is unsure by about that much, and those from the blank were mostly more negative than the measured ones.", "threshold_shift_of_all_cells_V": {"mean": -0.498, "standard_error": 0.091, "cells": 128, "mean_from_the_stack_with_no_layer": -0.088}, "r2SCAN": {"vacuum_step_hafnia_less_silica_eV": -0.452, "slab_gap_eV": 4.133, "highest_filled_state_shares": {"O": 0.96, "Si": 0.0, "Hf": 0.04, "Mg": 0.0}, "lowest_empty_state_shares": {"O": 0.63, "Si": 0.16, "Hf": 0.04, "Mg": 0.17}, "threshold_shift_V": -1.394, "largest_force_left_eV_per_angstrom": 0.075, "dopants": {"Mg": {"effective_coordination_number": 4.05, "oxygen_bond_angstrom": 2.018, "share_of_its_oxygens_on_Si": 0.53, "share_of_its_oxygens_on_Hf": 0.56}}, "Si_O_Si_bridges": 39, "oxygens_on_one_Si": 18, "O_O_bonds": 0}, "structure_from_the_learned_potentials": {"cell_angstrom": [10.5, 10.5, 29.0], "elements": "O O Si O O O O Si Si O O Si O O O Si O O Si Si Si O O Si O O O Si O O Si Si O O O O O Si Si O O O Si Si O O Si O O Si O O O O O O O O O Si O Si Si O O O O Si Si O O Si O Hf O Hf O Hf Hf O O Hf Hf O O O O Hf O O O O O O O Hf O Hf O Hf O Hf O O Hf O O Hf O O O Hf O Hf O O O O O Hf O O O Hf O O O O Hf Hf O Hf Hf Hf O O O Hf O O O O O Hf O O O O Mg Mg Mg Mg O O O O Mg O O O Mg Mg Mg Mg Mg O Mg Mg", "tags": "011101000101001110010010000011001100010010101110111010100001101011110111112211121121222211222112111112122111222222221111121112121221121222211222111111111111111111111111", "positions_angstrom": [[2.293, 9.936, 7.297], [5.463, 2.728, 11.996], [6.205, 6.828, 11.729], [6.745, 5.303, 12.239], [10.026, 10.475, 7.502], [0.438, 6.375, 13.137], [7.614, 9.796, 6.193], [3.198, 8.731, 6.703], [0.568, 2.601, 8.77], [8.935, 4.507, 15.267], [9.346, 1.275, 5.405], [4.365, 1.475, 11.798], [1.461, 1.271, 8.778], [9.196, 4.045, 5.537], [6.286, 9.28, 20.037], [5.27, 5.346, 9.36], [8.497, 7.105, 13.675], [6.15, 9.936, 8.349], [1.002, 10.329, 8.197], [6.602, 3.782, 11.514], [3.392, 6.002, 7.579], [3.493, 7.612, 7.855], [8.101, 3.178, 11.716], [0.441, 7.893, 5.902], [5.853, 1.203, 6.387], [0.282, 7.858, 7.544], [1.754, 5.787, 7.645], [6.083, 5.442, 6.844], [9.997, 8.39, 11.686], [4.634, 0.63, 10.439], [0.398, 6.431, 8.354], [9.341, 2.633, 6.326], [6.203, 4.221, 10.01], [5.22, 7.396, 12.922], [2.081, 8.043, 5.63], [0.166, 2.857, 7.228], [4.703, 9.292, 6.221], [1.714, 3.323, 11.359], [6.062, 10.117, 6.732], [10.09, 9.16, 5.321], [6.289, 1.88, 14.849], [6.029, 2.026, 8.848], [5.548, 3.198, 15.424], [9.2, 10.286, 6.097], [0.772, 9.443, 9.572], [1.41, 3.61, 9.768], [0.82, 8.23, 10.638], [9.614, 5.577, 7.759], [9.167, 0.847, 12.248], [9.296, 5.253, 16.672], [9.754, 2.261, 9.777], [6.267, 6.156, 8.287], [7.206, 7.889, 11.205], [4.55, 5.86, 6.378], [2.867, 2.218, 11.683], [10.116, 6.56, 5.391], [7.469, 5.895, 6.071], [5.995, 3.833, 6.848], [8.076, 2.392, 7.306], [6.045, 0.551, 9.57], [7.235, 0.353, 10.572], [9.087, 5.544, 6.182], [9.384, 2.179, 11.366], [3.85, 4.76, 8.549], [2.148, 8.141, 11.464], [2.15, 4.739, 12.049], [4.937, 6.362, 10.634], [1.709, 5.436, 13.487], [6.465, 2.39, 7.33], [0.257, 2.922, 12.115], [0.484, 6.772, 9.904], [9.933, 7.631, 13.182], [0.272, 5.037, 17.306], [6.95, 2.844, 18.478], [4.616, 0.556, 21.669], [8.108, 1.818, 23.248], [9.468, 9.57, 16.762], [1.129, 5.133, 19.314], [2.761, 2.298, 17.461], [6.354, 2.969, 23.677], [8.352, 1.45, 18.021], [5.579, 7.684, 17.107], [9.855, 4.404, 22.146], [1.596, 7.597, 16.42], [4.616, 5.806, 21.664], [9.862, 0.528, 23.622], [1.105, 0.562, 21.665], [4.61, 7.066, 23.246], [6.159, 3.648, 16.871], [7.042, 9.08, 17.246], [9.864, 8.219, 23.675], [8.112, 8.534, 21.862], [4.613, 8.533, 21.857], [5.906, 6.55, 18.879], [4.047, 8.37, 18.176], [4.609, 1.818, 23.248], [3.056, 4.894, 20.021], [4.478, 4.861, 18.572], [2.598, 1.917, 19.566], [8.234, 8.483, 15.427], [6.62, 7.035, 15.452], [1.106, 1.819, 23.247], [2.58, 4.303, 17.727], [1.105, 3.286, 21.856], [1.108, 7.069, 23.242], [2.947, 9.911, 20.101], [6.38, 1.112, 19.341], [0.014, 8.014, 17.769], [6.365, 0.528, 23.62], [4.608, 3.28, 21.854], [2.858, 5.776, 23.608], [9.861, 9.656, 22.149], [8.104, 5.812, 21.665], [2.857, 4.399, 22.143], [8.106, 3.285, 21.858], [1.1, 5.809, 21.662], [6.531, 4.294, 19.875], [4.671, 2.836, 18.645], [8.232, 4.813, 17.843], [7.837, 10.057, 18.938], [8.77, 7.631, 18.98], [2.859, 8.216, 23.674], [3.786, 0.503, 17.612], [4.373, 0.871, 19.572], [0.88, 1.664, 17.792], [6.359, 5.776, 23.621], [9.775, 10.078, 19.838], [6.359, 8.218, 23.679], [2.838, 9.18, 16.722], [6.364, 9.652, 22.151], [8.116, 0.561, 21.667], [1.173, 0.397, 19.512], [8.012, 5.914, 19.551], [6.357, 4.403, 22.148], [10.156, 8.823, 14.256], [9.856, 2.97, 23.675], [2.859, 0.527, 23.616], [8.11, 7.066, 23.25], [2.858, 2.968, 23.673], [1.311, 9.552, 18.061], [9.752, 4.751, 20.019], [1.111, 8.536, 21.851], [9.855, 5.778, 23.618], [2.862, 9.652, 22.148], [2.248, 0.173, 15.384], [4.445, 0.453, 13.067], [9.769, 1.494, 14.935], [4.279, 5.972, 16.751], [4.808, 7.957, 19.944], [10.282, 3.309, 14.447], [2.095, 5.643, 16.309], [5.46, 9.223, 13.739], [3.966, 2.688, 15.716], [1.358, 4.435, 14.688], [1.125, 6.982, 19.085], [5.688, 4.518, 14.504], [4.763, 6.24, 14.732], [9.264, 6.882, 16.413], [7.343, 9.704, 14.09], [4.52, 8.839, 15.52], [3.463, 6.964, 12.015], [0.53, 0.018, 14.49], [9.796, 1.044, 16.852], [4.054, 0.887, 14.928], [7.458, 5.512, 14.305], [2.991, 6.306, 13.886], [7.931, 1.08, 14.021], [8.239, 9.558, 11.483]]}, "structure_after_r2SCAN": {"cell_angstrom": [10.5, 10.5, 29.0], "elements": "O O Si O O O O Si Si O O Si O O O Si O O Si Si Si O O Si O O O Si O O Si Si O O O O O Si Si O O O Si Si O O Si O O Si O O O O O O O O O Si O Si Si O O O O Si Si O O Si O Hf O Hf O Hf Hf O O Hf Hf O O O O Hf O O O O O O O Hf O Hf O Hf O Hf O O Hf O O Hf O O O Hf O Hf O O O O O Hf O O O Hf O O O O Hf Hf O Hf Hf Hf O O O Hf O O O O O Hf O O O O Mg Mg Mg Mg O O O O Mg O O O Mg Mg Mg Mg Mg O Mg Mg", "tags": "011101000101001110010010000011001100010010101110111010100001101011110111112211121121222211222112111112122111222222221111121112121221121222211222111111111111111111111111", "positions_angstrom": [[2.293, 9.936, 7.297], [5.396, 2.808, 11.841], [6.222, 6.848, 11.595], [6.827, 5.34, 12.085], [10.026, 10.475, 7.502], [0.428, 6.511, 13.126], [7.614, 9.796, 6.193], [3.198, 8.731, 6.703], [0.568, 2.601, 8.77], [8.91, 4.78, 15.056], [9.346, 1.275, 5.405], [4.301, 1.552, 11.661], [1.461, 1.271, 8.778], [9.196, 4.045, 5.537], [6.051, 9.722, 19.66], [5.288, 5.308, 9.328], [8.445, 7.268, 13.506], [6.15, 9.936, 8.349], [1.002, 10.329, 8.197], [6.619, 3.792, 11.442], [3.392, 6.002, 7.579], [3.493, 7.612, 7.855], [8.069, 3.076, 11.745], [0.441, 7.893, 5.902], [5.853, 1.203, 6.387], [0.282, 7.858, 7.544], [1.754, 5.787, 7.645], [6.083, 5.442, 6.844], [10.002, 8.456, 11.616], [4.552, 0.669, 10.319], [0.398, 6.431, 8.354], [9.341, 2.633, 6.326], [6.298, 4.219, 9.915], [5.242, 7.432, 12.781], [2.081, 8.043, 5.63], [0.166, 2.857, 7.228], [4.703, 9.292, 6.221], [1.696, 3.444, 11.278], [6.062, 10.117, 6.732], [10.09, 9.16, 5.321], [6.142, 1.901, 14.451], [6.029, 2.026, 8.848], [5.558, 3.256, 15.101], [9.2, 10.286, 6.097], [0.782, 9.444, 9.541], [1.385, 3.68, 9.689], [0.815, 8.244, 10.607], [9.614, 5.577, 7.759], [9.39, 0.819, 12.136], [9.219, 5.57, 16.438], [9.735, 2.299, 9.731], [6.267, 6.156, 8.287], [7.182, 7.902, 10.996], [4.55, 5.86, 6.378], [2.826, 2.326, 11.563], [10.116, 6.56, 5.391], [7.469, 5.895, 6.071], [5.995, 3.833, 6.848], [8.076, 2.392, 7.306], [6.018, 0.553, 9.568], [7.15, 0.375, 10.647], [9.087, 5.544, 6.182], [9.432, 2.204, 11.321], [3.85, 4.76, 8.549], [2.165, 8.159, 11.397], [2.129, 4.876, 11.936], [4.923, 6.308, 10.58], [1.688, 5.536, 13.394], [6.465, 2.39, 7.33], [0.246, 3.051, 12.032], [0.474, 6.774, 9.898], [9.919, 7.767, 13.132], [0.177, 5.334, 17.075], [7.013, 3.166, 18.197], [4.479, 0.929, 21.33], [7.971, 2.19, 22.909], [9.226, 9.875, 16.613], [0.976, 5.475, 19.04], [2.763, 2.693, 17.186], [6.217, 3.342, 23.338], [8.44, 1.768, 17.817], [5.416, 8.017, 16.823], [9.717, 4.776, 21.807], [1.456, 7.861, 16.156], [4.478, 6.178, 21.325], [9.724, 0.9, 23.283], [0.968, 0.934, 21.326], [4.473, 7.438, 22.906], [6.42, 3.534, 16.434], [6.848, 9.427, 16.889], [9.727, 8.591, 23.336], [7.974, 8.906, 21.523], [4.476, 8.905, 21.518], [5.785, 6.977, 18.65], [3.822, 8.637, 17.813], [4.472, 2.191, 22.909], [2.886, 5.211, 19.757], [4.404, 5.211, 18.448], [2.636, 2.186, 19.243], [8.101, 8.726, 15.218], [6.54, 7.25, 15.251], [0.969, 2.191, 22.908], [2.496, 4.659, 17.498], [0.968, 3.658, 21.516], [0.97, 7.442, 22.903], [2.864, 10.179, 19.742], [6.341, 1.452, 18.923], [-0.102, 8.364, 17.536], [6.228, 0.9, 23.281], [4.471, 3.652, 21.514], [2.721, 6.149, 23.268], [9.724, 10.028, 21.81], [7.967, 6.184, 21.326], [2.72, 4.772, 21.804], [7.969, 3.657, 21.518], [0.963, 6.182, 21.323], [6.374, 4.685, 19.547], [4.64, 3.228, 18.257], [8.081, 5.206, 17.553], [7.794, 10.375, 18.56], [8.58, 8.045, 18.68], [2.721, 8.588, 23.334], [3.717, 0.802, 17.205], [4.371, 1.091, 19.175], [0.874, 2.03, 17.487], [6.222, 6.149, 23.282], [9.725, 10.368, 19.514], [6.221, 8.59, 23.34], [2.641, 9.476, 16.331], [6.227, 10.024, 21.812], [7.979, 0.933, 21.328], [1.126, 0.745, 19.177], [7.83, 6.321, 19.248], [6.22, 4.775, 21.809], [10.076, 9.032, 14.133], [9.719, 3.342, 23.336], [2.721, 0.899, 23.277], [7.973, 7.438, 22.91], [2.72, 3.34, 23.334], [1.165, 9.936, 17.673], [9.59, 5.109, 19.694], [0.974, 8.908, 21.512], [9.718, 6.15, 23.278], [2.724, 10.024, 21.809], [2.067, 0.369, 14.933], [4.348, 0.521, 12.893], [9.623, 1.714, 14.672], [4.279, 6.185, 16.546], [4.568, 8.396, 19.604], [10.197, 3.514, 14.324], [2.064, 5.965, 16.092], [5.375, 9.365, 13.472], [3.962, 2.909, 15.425], [1.34, 4.509, 14.56], [0.975, 7.337, 18.844], [5.714, 4.628, 14.258], [4.769, 6.286, 14.592], [9.2, 7.192, 16.171], [7.322, 9.823, 13.68], [4.414, 9.14, 15.228], [3.48, 6.969, 11.919], [0.353, 0.323, 13.9], [9.823, 1.274, 16.568], [4.013, 0.999, 14.773], [7.422, 5.7, 14.134], [2.977, 6.389, 13.813], [7.845, 1.24, 13.76], [8.137, 9.541, 11.574]]}, "run_times": ["melt and quench of 2 cells with the learned potential PET-MAD, 64 runs (168 atoms): 2,048 to 5,435 s each on 4 vCPUs (AMD EPYC, Intel Xeon).", "r²SCAN relaxation, 128 runs (168 atoms): 111 to 1,016 s each on 16 vCPUs (AMD EPYC, Intel Xeon).", "HSE06 single point, 4 runs (168 atoms): 385 to 671 s each on 16 vCPUs (AMD EPYC, Intel Xeon)."]}